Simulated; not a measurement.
{"formula": "La4P3F", "space_group": "Cmmm", "property": "optical response and colour of a metal", "method": {"name": "r²SCAN+rVV10", "program": "dft", "known_error": "In our tests on 21 metals, its reflectance near 633 nm missed the measured one by 4 percentage points in the median, but by 19 to 28 in copper, TiN and AuAl₂, and in an earlier test by 38 in VN."}, "notes": ["The spectrum is that of independent particles, without local fields or spin–orbit coupling. The free electrons' damping isn't calculated, but taken as 0.1 eV. The transitions between bands are smeared by 0.1 eV, and their lifetimes, which would smooth peaks and dips, are left out.", "A reflectance is a flat surface's at normal incidence, and the colour is that of its mirror reflection in daylight. They and ε are means over polarisations. The film is free-standing and has that mean ε, and the sunlight is AM1.5G. The sphere is far smaller than the wavelength, and a value for a range is a mean over photon energy.", "r²SCAN+rVV10 misplaces the f levels of La, so the transitions from or to them are unreliable.", "The lowest plasmon is taken as the first energy at which ε₁ rises through zero with an ε₂ under 2, or under 5 if that zero is sharp. The strongest peak of energy loss can lie far higher."], "values": {"unscreened_plasma_energy_of_free_electrons_eV": 3.34, "least_unscreened_plasma_energy_over_polarisations_eV": 3.19, "polarisation_of_plasmon_and_onset": "none, as they are those of the mean ε", "lowest_plasmon_eV": 1.45, "interband_onset_eV": null, "width_of_clear_window_above_plasmon_eV": 0.0, "reflectance_percent": {"450 nm": 27, "550 nm": 26, "633 nm": 21, "650 nm": 19}, "permittivity_at_633_nm": {"ε1": 5.8, "ε2": 3.1}, "interband_ε2": {"0.5 eV": 25, "0.75 eV": 13, "1 eV": 4.9, "1.25 eV": 2.1, "1.5 eV": 1.7, "2 eV": 3.2, "3 eV": 5.6, "5 eV": 6.2}, "colour_CIELAB": {"L*": 57, "a*": -5, "b*": -2, "C*": 6}, "sunlight_absorbed_by_an_opaque_piece_percent": 62, "daylight_through_a_10_nm_film_percent": 59, "width_of_hyperbolic_range_eV": 0.0, "absorption_of_a_small_sphere_in_water_um2_per_um3": {"400 to 700 nm": 11, "700 to 1350 nm": 19}, "mean_interband_ε2_from_800_to_2500_nm": 8.2}, "structure": {"cell": {"a": 8.309, "b": 11.709, "c": 4.192}, "sites": [["La", "4g", 0.2546, 0, 0], ["La", "4j", 0, 0.2477, 0.5], ["P", "2c", 0.5, 0, 0.5], ["P", "4e", 0.25, 0.25, 0], ["F", "2d", 0, 0, 0.5]], "relaxed_in": "r²SCAN+rVV10", "starting_structure": "a calculated one from the Alexandria database"}, "ground_state": {"method": "r²SCAN+rVV10", "program": "dft", "energy_above_hull_meV_per_atom": 44, "magnetic_order": "none"}, "notes_on_the_results": {"notes": ["The free electrons' plasma energy is 3.34 eV (3.2 along a, 3.5 along b and 3.3 along c). With the transitions between bands, the lowest plasmon lies at 1.45 eV, where the mean ε₁ rises through zero and ε₂, with the free electrons' part, is 2.1. With such a loss a zero counts only if its width is under a fifth of its energy, and this one's width is 0.25 eV, which depends on the assumed damping. By axis, the lowest plasmons are: 1.45 eV along a, none under 8 eV (a zero at 1.42 eV is too damped) along b and 1.46 eV along c.", "Up to 8 eV, the mean ε₂ of the transitions between bands has local peaks of 11 at 4.4 eV and 6.6 at 6.7 eV. It is already over 1 at 0.3 eV, the lowest energy that is looked at, so no onset is given. It is over 1 at the plasmon, so no clear window, in which it would stay under 1, opens there.", "At 633 nm, depending on the polarisation, it reflects 19% along a, 23% along b and 20% along c, a contrast of 4 points.", "Between 0.5 and 5 eV, a small sphere of it in water absorbs with its most prominent peak at 1.29 eV, where its cross-section for each volume is 53 μm² per μm³ and ε is −3.4 + 2.1i for the polarisation that absorbs most. By 5 eV that cross-section has risen further, to 68. The sphere's plasmon needs ε₁ near −3.5 and a small ε₂.", "From 4.52 eV to 5.36 eV, ε₁ is negative for one polarisation and positive for another, and that is the widest of several such stretches. But to count as hyperbolic it has to be larger in size than ε₂ in both, and no such range is 0.05 eV wide. Within that stretch it comes nearest at 5.08 eV, where ε is −0.21 + 5.4i along a, −1.1 + 5.9i along b and 0.92 + 6.6i along c."]}, "run_times": {"this_property": ["r²SCAN+rVV10 single point with independent-particle optics (8 atoms, 324 k-points, 139 bands, k·p interpolation between the k-points): 2.1 min on 4 vCPUs (AMD EPYC)."]}}